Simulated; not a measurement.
{"formula": "Ni5CuSi3", "space_group": "P6_3/mcm", "property": "Bader charges", "method": {"name": "r²SCAN, with Bader's analysis of the density", "program": "our DFT code", "known_error": "In our tests on over 100 crystals, our DFT code's and VASP's mean charges of an element differed by 0.01 e in the median, and by about 0.3 e at most, in perchlorates, where our DFT code's match a calculation with all the electrons."}, "notes": ["Sites are numbered by element in the order of the structure's list, and are given only where an element's atoms differ by 0.05 e or more.", "A Bader charge is not an oxidation state: in a salt it's usually smaller, and in an alloy it also counts how the atoms share the space.", "Our own script averages the atoms' charges, and gives any maximum of the density on a bond between two like atoms of a non-metal or metalloid to those atoms.", "Electrons between the atoms, as in an electride, count as an atom's unless the density has a maximum there."], "values": {"mean_charges_e": {"Ni": -0.33, "Cu": 0.11, "Si": 0.51}, "charges_of_unlike_sites_e": {"Ni1": -0.05, "Ni2": -0.51}, "mean_basin_volumes_Å3": {"Ni": 10.9, "Cu": 10.1, "Si": 10.8}}, "structure": {"cell": {"a": 6.753, "c": 4.927}, "sites": [["Ni", "4d", "1/3", "2/3", 0], ["Ni", "6g", 0.3159, 0, 0.25], ["Cu", "2b", 0, 0, 0], ["Si", "6g", 0.6455, 0, 0.25]], "relaxed_in": "r²SCAN", "starting_structure": "a calculated one from the Alexandria database"}, "ground_state": {"method": "r²SCAN", "program": "our DFT code", "energy_above_hull_meV_per_atom": 37, "magnetic_order": "none"}, "run_times": {"this_property": ["Our DFT code, r²SCAN single point with Bader charges (18 atoms, 640 k-points): 54 s on 4 vCPUs (AMD EPYC)."]}}